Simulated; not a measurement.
{"formula": "LiBH4", "space_group": "P6_3mc", "property": "large polarons", "method": {"name": "r²SCAN, by Fröhlich's model and Feynman's solution of it, from the band masses, the Born charges and the vibrations at Γ", "program": "dft", "known_error": "In our tests on six simple semiconductors and halides, the electrons' coupling lay within 20% of the value that follows from measurements in five (listed by Devreese, arXiv:cond-mat/0004497) and was half of it in CuCl (whose measured phonon we took from memory), and holes, edges of d or f bands and compounds of Pb, Bi or Po weren't tested."}, "notes": ["Masses are in electron masses, at the polar phonons' energy from each band edge, and α is the Fröhlich coupling. The model leaves out short-range forces, which can trap a carrier whatever its α.", "Here k is in the reciprocal vectors of the cell that is given.", "The remaining notes are on the crystal's structure and ground state.", "A real form can lie above another if it is made at high pressure or temperature. DFT can also misrank two forms, as r²SCAN puts rutile above anatase, and hcp Co above bcc.", "The gap in r²SCAN is typically 20 to 30% too narrow, by our tests."], "caution": "Some of these results are doubtful; see the notes after them.", "structure": {"cell": {"a": 4.186, "c": 7.231}, "sites": [["Li", "2b", "1/3", "2/3", 0], ["B", "2b", "1/3", "2/3", 0.5719], ["H", "2b", "1/3", "2/3", 0.7395], ["H", "6c", 0.1757, 0.8243, 0.5149]], "relaxed_in": "r²SCAN", "starting_structure": "a calculated one from the Materials Project"}, "values": {"electron_frohlich_coupling": null, "electron_polaron_binding_meV": null, "electron_polaron_mass_m_e": null, "hole_frohlich_coupling": null, "hole_polaron_binding_meV": null, "hole_polaron_mass_m_e": null, "mean_longitudinal_polar_phonon_meV": null}, "ground_state": {"method": "r²SCAN", "program": "dft", "energy_above_hull_meV_per_atom": 35, "magnetic_order": "none"}, "notes_on_the_results": {"notes": ["A vibration at Γ is imaginary, at 258i cm⁻¹, so the crystal would distort. That vibration's kinetic energy is 97% H.", "ε∞ is 2.36. What follows is for the undistorted crystal, and leaves out any vibration that stays imaginary with the long wave's own field. By the others, 1/ε∞ − 1/ε₀, as a mean over directions, is 0.238. The longitudinal polar modes that screen most lie at about 48 meV. Of all this, only ε∞ counts as a value.", "Electrons, at a point near k = (0.5, 0, 0.22): the conductivity mass is 1.0, and α uses ⟨√m⟩² = 1.1. Summed over the polar modes, α is 3.95, and with a mean phonon of 55 meV the length √(ħ/2mω) is 8.1 Å. The polaron is bound by 229 meV, and its mass is 2.8. At 0.19 Å⁻¹ from this edge the band is still within 0.03 eV of it, where even the heaviest fitted mass would put it 0.09 eV away. So the band is flatter along that way than the model takes it to be, or has another valley there, and these carriers' values are rough. None of these numbers for the electrons counts as a value, since the crystal would distort.", "Holes, at a point near k = (0.03, 0, 0): the conductivity mass is 3.3, and α uses ⟨√m⟩² = 3.7, over 3 bands. Summed over the polar modes, α is 7.37, and with a mean phonon of 55 meV the length √(ħ/2mω) is 4.3 Å. The polaron is bound by 476 meV, and its mass is 180. With the band's anisotropy, the coupling is taken to add to the polaron's mass as α = 8.81 would in a round band. The bands' mixing, which is left out, would make the polaron heavier. By direction and band, the masses run from about 1.3 to 13 or more, so one mass stands for them only roughly. The polaron's binding and mass are unsure, since so strongly coupled a carrier may well trap itself and hop, which a large polaron's model doesn't describe. None of these numbers for the holes counts as a value, since the crystal would distort.", "The remaining notes are on the crystal's structure and ground state.", "The crystal's relaxation moved far from the starting structure.", "The crystal lies 35 meV per atom above another structure of this formula, one from the Materials Project in space group Pnma."]}, "run_times": {"this_property": ["r²SCAN DFPT Γ-point phonons, permittivity and Born charges with their ground state (12 atoms, 144 k-points, further k-points of its own for the field's response): 14 s on 16 vCPUs (Intel Xeon).", "r²SCAN single point with band energies, 4 runs (12 atoms, 144 k-points): from 7 s (bands at 1 k-point) to 10 s (bands at 106 k-points) on 4 vCPUs (Intel Xeon), summing to 32 s.", "Together these used 5.9 vCPU-minutes."]}}